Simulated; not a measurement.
{"formula": "Sc2(CN2)3", "space_group": "R-3c", "property": "spin–orbit splittings at the band edges", "method": {"name": "r²SCAN with spin–orbit coupling", "program": "dft", "known_error": "In our tests on 11 semiconductors with no atom heavier than tellurium, r²SCAN's split-off energies were typically 5% under the measured ones (in Carrier and Wei, arXiv:cond-mat/0403409), while its gaps are usually too narrow, and its spin splittings have had only one test against measurement (Sakano et al., arXiv:1205.3005)."}, "notes": ["The bands, and so the gap, were made self-consistent with spin–orbit coupling, with no atom moved.", "The crystal has an inversion, which with time reversal keeps every level twofold, so no band's spins are split.", "Coordinates of k are in the reciprocal axes of the conventional cell.", "The remaining notes are on the crystal's structure and ground state.", "The gap in r²SCAN is typically 20 to 30% too narrow, by our tests."], "values": {"r²SCAN_gap_without_the_coupling_eV": 3.68, "r²SCAN_gap_with_the_coupling_eV": 3.68, "valence_top_at": "near k = (0.11, 0.39, 0.92)", "conduction_bottom_at": "near k = (0.25, 0, 0.66)", "valence_spin_splitting_meV": 0, "valence_spin_splitting_coefficient_α_eV_Å": 0, "conduction_spin_splitting_meV": 0, "conduction_spin_splitting_coefficient_α_eV_Å": 0}, "structure": {"cell": {"a": 5.959, "c": 28.959}, "sites": [["Sc", "12c", 0, 0, 0.1649], ["C", "18e", 0.3026, 0, 0.25], ["N", "36f", 0.0011, 0.4022, 0.957]], "relaxed_in": "r²SCAN", "starting_structure": "a calculated one from the Materials Project"}, "ground_state": {"method": "r²SCAN", "program": "dft", "energy_above_hull_meV_per_atom": 0, "magnetic_order": "none"}, "notes_on_the_results": {"notes": ["Without the coupling, neither edge is a threefold level that lies clear of the other bands, so no split-off energy is given."]}, "run_times": {"this_property": ["r²SCAN+SOC single point with band energies (22 atoms, 32 k-points, with a search for the band edges): 2.4 min on 16 vCPUs (AMD EPYC)."]}}